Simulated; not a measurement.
{"formula": "CsAc(CO3)2", "space_group": "C2/c", "property": "electric field gradients and quadrupole couplings", "method": {"name": "r²SCAN", "program": "dft", "known_error": "In our tests on 74 crystals, 83 quadrupole couplings of various elements lay typically 10% from the measured ones, and within 25% four times in five, though small ones can be far off."}, "notes": ["The gradients are for atoms at rest. Vzz is the tensor's principal value of largest size. A coupling is the size of eQVzz/h, for the isotope's tabulated quadrupole moment Q (Stone, IAEA, INDC(NDS)-0833, 2021). A site's number counts its element's sites in the structure's order.", "We haven't compared a gradient at Ac with measurement, so the known error doesn't cover it.", "The values leave out spin–orbit coupling.", "The remaining notes are on the crystal's structure and ground state.", "The gap in r²SCAN is typically 20 to 30% too narrow, by our tests."], "caution": "Some of these results are doubtful; see the notes after them.", "values": {"sites": {"Cs": {"Vzz_1e21_V_per_m2": -3.5, "asymmetry": 0.8, "isotope": "133Cs", "quadrupole_coupling_size_MHz": 0.291, "highest_NQR_line_MHz": 0.058}, "Ac": {"Vzz_1e21_V_per_m2": -14.2, "asymmetry": 0.83}, "C": {"Vzz_1e21_V_per_m2": 2.93, "asymmetry": 0.19}, "O1": {"Vzz_1e21_V_per_m2": 12.2, "asymmetry": 0.71, "Vzz_axis": "towards a neighbouring C", "isotope": "17O", "quadrupole_coupling_size_MHz": 7.53, "highest_NQR_line_MHz": 2.09}, "O2": {"Vzz_1e21_V_per_m2": -12.3, "asymmetry": 0.93, "Vzz_axis": "at 90° to its shortest bond (to C)", "isotope": "17O", "quadrupole_coupling_size_MHz": 7.59, "highest_NQR_line_MHz": 2.03}, "O3": {"Vzz_1e21_V_per_m2": -11.5, "asymmetry": 0.97, "Vzz_axis": "at 88° to its shortest bond (to C)", "isotope": "17O", "quadrupole_coupling_size_MHz": 7.15, "highest_NQR_line_MHz": 1.9}}}, "structure": {"cell": {"a": 9.439, "b": 10.039, "c": 7.656, "beta": 112.68}, "sites": [["Cs", "4e", 0, 0.1162, 0.25], ["Ac", "4e", 0, 0.6094, 0.25], ["C", "8f", 0.2269, 0.3853, 0.2545], ["O", "8f", 0.093, 0.3878, 0.1143], ["O", "8f", 0.1781, 0.2084, 0.7312], ["O", "8f", 0.2423, 0.0208, 0.623]], "relaxed_in": "r²SCAN", "starting_structure": "a calculated one from the Alexandria database"}, "ground_state": {"method": "r²SCAN", "program": "dft", "energy_above_hull_meV_per_atom": 0, "magnetic_order": "none"}, "notes_on_the_results": {"notes": ["By Löwdin's projections, O1's p orbital along the axis of Vzz holds 1.41 electrons, and the two across it 1.71 each on average; O2's p orbital along the axis of Vzz holds 1.80 electrons, and the two across it 1.52 each on average; O3's p orbital along the axis of Vzz holds 1.77 electrons, and the two across it 1.52 each on average. These counts move charge from anions to cations, so they compare only between sites with like neighbours, and to about 0.03 electron. In our tests such counts followed large changes of a gradient, but not always those of about 10%.", "Where the asymmetry is near 1, Vzz's sign and axis say little."]}, "run_times": {"this_property": ["r²SCAN single point with electric field gradients (20 atoms, 128 k-points): 25 s on 16 vCPUs (Intel Xeon).", "r²SCAN single point (20 atoms, 128 k-points): 21 s on 16 vCPUs (Intel Xeon).", "Together these used 12 vCPU-minutes."]}}